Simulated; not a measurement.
{"formula": "RbK2NpS4", "space_group": "P2/m", "property": "refractive index and optical absorption", "method": {"name": "r²SCAN+rVV10 by independent particles, moved to HSE06's gap, without excitons, local fields, phonons or spin–orbit coupling", "program": "dft", "known_error": "We have no test on magnets, and in our tests on 54 other crystals with direct gaps over 1.2 eV, it missed the refractive index measured below the gap by 3% on average."}, "notes": ["In a magnet one shift for all transitions is crude, and those within an ion's own shell, which colour many such crystals, are missing. With Np, spin–orbit coupling could lower the edge by anything from almost nothing to about 1.2 eV, and no value from this spectrum is corrected for that. If p, d or f levels of Np form a band edge, spin–orbit coupling mixes them, which can brighten a weak or forbidden transition, though not one that parity forbids, and can shrink the spread between polarisations. r²SCAN+rVV10 misplaces the f levels of Np, so the transitions from or to them are unreliable.", "Spin–orbit coupling, which is left out, splits a partly filled f shell, and may change the gap and this spectrum markedly.", "The onsets share the error of HSE06's gap. We have no test on such magnets, and in our tests on four magnetic dioxides of actinides HSE06 missed the measured gap by 0.3 eV on average.", "The remaining notes are on the crystal's structure and ground state.", "A partly filled 5f shell has several states in r²SCAN, and a calculation can end in one that is up to 0.1 eV per atom above the lowest, with another gap and another ranking of the magnetic orders.", "The ground state's moments on neptunium are the spins alone, without the orbital moments that spin–orbit coupling brings. The real moments on neptunium, and their order, may be quite different, or they may vanish.", "r²SCAN puts the filled 5f levels of neptunium too high and the empty ones too low, so the real gap may be much wider than r²SCAN's.", "With spin–orbit coupling a gap in r²SCAN+rVV10 is usually too narrow, so it needn't be nearer the real one than the gap without.", "r²SCAN+rVV10 can choose the wrong magnetic order, or give one to a crystal that really has none."], "structure": {"cell": {"a": 7.559, "b": 4.175, "c": 7.873, "beta": 110.36}, "sites": [["Rb", "1a", 0, 0, 0], ["K", "1e", 0.5, 0.5, 0], ["K", "1g", 0.5, 0, 0.5], ["Np", "1f", 0, 0.5, 0.5], ["S", "2m", 0.2082, 0, 0.7027], ["S", "2n", 0.2032, 0.5, 0.3092]], "relaxed_in": "r²SCAN+rVV10", "starting_structure": "a calculated one from the Alexandria database"}, "values": {"refractive_index_at_long_wavelengths": 2.23, "electronic_permittivity": 4.98, "refractive_index_at_589_nm": 3.28, "refractive_index_at_589_nm_by_polarisation": {"at 52° from a": 2.27, "at 31° from c": 2.88, "along b": 4.7}, "birefringence_at_long_wavelengths": 0.325, "birefringence_at_589_nm": 2.429, "abbe_number": null, "onset_of_direct_absorption_at_1_per_μm_eV": 2.02, "onset_above_band_gap_eV": 0.45, "onset_of_direct_absorption_at_10_per_μm_eV": 2.11, "direct_absorption_at_589_nm_per_μm": 6.9, "efficiency_of_an_ideal_solar_cell_0.5_μm_thick_by_direct_absorption_percent": 18.5}, "ground_state": {"method": "r²SCAN+rVV10", "program": "dft", "energy_above_hull_meV_per_atom": 90, "magnetic_order": "antiferromagnetic"}, "notes_on_the_results": {"notes": ["Every transition is moved up by 0.85 eV, which makes the least direct gap 1.75 eV, as in HSE06. The band gap in HSE06 is 1.56 eV, and without phonons nothing is absorbed between the two.", "The transition across r²SCAN+rVV10's least direct gap is forbidden or nearly so: its Kane energy 2|p|²/m is under 0.01 eV. The first transition at that point whose mean Kane energy is 1 eV or more lies 2.01 eV higher.", "Some polarisation reaches 1 per μm at 1.91 eV, and at 2.16 eV all of them do, a spread of 0.25 eV. The first polarisation lies at 13° from c and the last at 36° from a, 88° apart.", "Up to 9 eV, the mean ε₂, smoothed by 0.1 eV, has 6 peaks, of which the lowest in energy and the most prominent are 4.1 at 2.2 eV, 3.6 at 3.8 eV, 4.3 at 4.7 eV and 4.4 at 6.0 eV.", "Light of 589 nm lies above the direct gap, so the index there is the real part of a complex one, which we haven't tested and which can change fast with the wavelength. The mean index doesn't rise from 656 nm to 486, where it is 2.60 and 1.97, so it has no Abbe number.", "The mean indices, the absorption, its onsets and the efficiency are from n and k averaged over the three principal polarisations, whose permittivities are the eigenvalues of the complex tensor. The electronic permittivity is the mean of those eigenvalues in the static limit, and so needn't be the mean index squared. At 589 nm the three polarisations have indices of 2.28, 2.88 and 4.70, and coefficients 4πk/λ of 0.71, 6.3 and 14 per μm. The onsets that are given for single polarisations are for linear ones, which needn't be these. Where the polarisations differ much, a real film or powder can be far from their mean, depending on its grains' size and orientation.", "Sunlight (AM1.5G) offers 26.8 mA/cm² above the band gap of 1.56 eV, of which a film 500 nm thick on a mirror, with no reflection at its front, absorbs 16.1 by direct transitions. With only the radiative loss of a perfect absorber with that gap, a film's efficiency would be 18.5%."]}, "run_times": {"this_property": ["HSE06 single point with band energies, 2 runs (16 atoms, 18 k-points, bands at 7 k-points, spin-polarised): 13 to 53 min each on 16 vCPUs (Intel Xeon).", "PBEsol+U single point, 2 runs (16 atoms, 6 k-points, spin-polarised): 8 to 37 s each on 4 vCPUs.", "PBEsol+U search for the lowest filling of the orbitals (16 atoms, 6 k-points, spin-polarised, light settings): 2.4 min on 4 vCPUs (AMD EPYC).", "r²SCAN+rVV10 single point with independent-particle optics, 2 runs (16 atoms, 84 k-points, spin-polarised): 78 s (1 k-point for the optics, 50 empty bands) and 28 min (107 empty bands, k·p interpolation between the k-points) on 16 vCPUs (Intel Xeon).", "Together these used 26 vCPU-hours."]}}